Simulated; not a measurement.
{"formula": "K2Bi2SnSe6", "space_group": "P-31m", "property": "band gap", "method": {"name": "HSE06, without phonons or spin–orbit coupling, but for the values that name the coupling", "program": "dft", "known_error": "In our tests on 150 semiconductors to which it gave 1 to 4 eV, HSE06 missed the measured gap by 0.3 eV on average, and was up to about 1 eV too narrow in ionic ones."}, "notes": ["HSE06's band edges were sought on its k-mesh, at points where the ground state's bands lie at or near their edges, and where its own levels pointed to a narrower gap. So a place that symmetry doesn't fix is usually taken from those bands, and is only rough.", "The change that spin–orbit coupling makes to the gap is from HSE06 made self-consistent with it.", "In our tests on 16 gaps under 4 eV, HSE06 with the coupling was 0.2 eV narrower than measured on average, and it can be 1 eV narrower in an ionic crystal.", "Coordinates of k are in the reciprocal axes of the conventional cell."], "structure": {"cell": {"a": 7.084, "c": 7.784}, "sites": [["K", "2c", "1/3", "2/3", 0], ["Bi", "2d", "1/3", "2/3", 0.5], ["Sn", "1b", 0, 0, 0.5], ["Se", "6k", 0.3079, 0, 0.291]], "relaxed_in": "r²SCAN+rVV10", "starting_structure": "a calculated one, made by putting other elements into a structure from the Materials Project or the Crystallography Open Database and relaxing it with the learned potential PET-OMat"}, "values": {"band_gap_eV": 1.3, "gap_type": "indirect", "valence_top_at": "L", "conduction_bottom_at": "near k = (0.33, 0.33, 0.46)", "least_direct_gap_eV": 1.67, "least_direct_gap_at": "L", "band_gap_with_spin_orbit_eV": 1.23, "least_direct_gap_with_spin_orbit_eV": 1.59}, "ground_state": {"method": "r²SCAN+rVV10", "program": "dft", "energy_above_hull_meV_per_atom": 37, "band_gap_eV": 0.92, "band_gap_with_spin_orbit_eV": 0.86, "magnetic_order": "none"}, "notes_on_the_results": {"notes": ["At their nearest, the two edges' k-points lie 0.30 Å⁻¹ apart."]}, "run_times": {"this_property": ["HSE06 single point with band energies, 2 runs (11 atoms): 22 s (12 k-points, bands at 2 k-points) and 36 s (4×4×4 k-mesh, bands at 1 k-point) on 16 vCPUs (Intel Xeon).", "HSE06+SOC single point with band energies (11 atoms, 12 k-points, bands at 2 k-points): 93 s on 32 vCPUs (Intel Xeon).", "Together these used 65 vCPU-minutes."]}}